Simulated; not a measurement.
{"material": "amorphous Si₇Ge₅Te₆₁Se₂₇", "family": "selector and phase-change alloys", "design": {"base": "Te", "second": "Se", "second_percent": 27, "third": "Si", "third_percent": 7, "fourth": "Ge", "fourth_percent": 5}, "nominal_atomic_percent": {"Ge": 5.0, "Se": 27.0, "Si": 7.0, "Te": 61.0}, "method": "A learned potential (a NEP) cooled 6 melts of about 100 atoms (starting temperature 1200 K) at 0.7 K/ps, under 0.3 GPa, and another, PET-MAD, annealed them. r²SCAN+rVV10 then relaxed each glass's atoms and volume at 0 K. The melts were cooled under a load, which was chosen to bring six trial glasses near their measured densities. So fast a quench leaves more disorder than a real glass has, and the composition may really crystallise or unmix. VASP then calculated the cells in r²SCAN+rVV10 at one k-point, without spin. A learned potential proposes how the ions follow a strain or a field, and directions in which it slides are pinned. That can leave one cell's modulus a fifth too high. The moduli are Voigt's averages, an upper bound. Neighbours are counted within 0.4 Å of the sum of their covalent radii but not across four-membered rings, and their means are over the atoms. The mean bond length averages each kind of bond's median. The formation energy is from the elements' crystals and molecules, with no correction. The electrons' responses are plain r²SCAN's. The spectrum is of independent electrons on a finer mesh, with the empty bands raised by HSE06's shift. Tauc's line is fitted where α is 100,000 to 400,000 per cm. The index is at 1550 nm, from that spectrum alone. The index leaves out the defects' absorption, below the Tauc gap or under 0.25 eV in r²SCAN. A nearly gapless cell's index can be a fifth from the others'.", "check_against_measurements": {"summary": "Against measurements on chalcogenide films and glasses, this method's mean error, and its root-mean-square error in a change, were: density 3% low and 4% (32 cases, and 1 with no value); Young's modulus 14% low and 20% (32 cases); index 7% high and 11% (18 cases); dielectric constant κ 4% high and 24% (8 cases, and 2 with no value); Tauc gap 22% low and 29% (27 cases). Over amorphous materials of all sorts, they were 1% high and 2% for 50 bond lengths, and 1% high and 13% for 53 coordination numbers. Between like materials the Tauc gap did no better than predicting no change. There were too few cases to judge dielectric constant κ. No formation energy or thermal conductivity was compared.", "properties": {"density": {"bar": "met", "least_change_taken_as_resolved": "10%"}, "Young's modulus": {"bar": "missed, with an error in a change of 20%, against a bar of 13% and 44% for predicting no change", "least_change_taken_as_resolved": "22%"}, "refractive index": {"bar": "missed, with an error in a change of 11%, against a bar of 3.5% and 22% for predicting no change", "least_change_taken_as_resolved": "13%"}, "mean bond length": {"bar": "missed, with an error in a change of 2.7% among films, against a bar of 2% and 22% for predicting no change", "least_change_taken_as_resolved": "4%"}, "mean coordination number": {"bar": "missed, with an error in a change of 13% (15% among films), against a bar of 10% and 69% for predicting no change", "least_change_taken_as_resolved": "17%"}}, "failed": {"Tauc gap, between like materials": "an error in a change of 29%, against a bar of 9% and 24% for predicting no change"}}, "remarks": ["Tauc's line is fitted to the cells' mean r²SCAN spectrum of independent electrons, raised by that much, where α is 100,000 to 400,000 cm⁻¹."], "density_g_per_cm3": {"mean": 5.027, "standard_error": 0.021, "cells": 6}, "youngs_modulus_gpa": {"mean": 16.504, "standard_error": 0.622, "cells": 6}, "refractive_index": {"mean": 3.948, "standard_error": 0.056, "cells": 4}, "tauc_gap_ev": {"mean": 0.735, "standard_error": 0.058, "cells": 4}, "mean_coordination": {"mean": 2.367, "standard_error": 0.025, "cells": 6}, "mean_bond_length_angstrom": {"mean": 2.614, "standard_error": 0.006, "cells": 6}, "formation_energy_ev_per_atom": {"mean": -0.018, "standard_error": 0.004, "cells": 6}, "neighbours": {"Ge": {"Se": {"number": 2.467, "median_distance_angstrom": 2.395}, "Te": {"number": 1.533, "median_distance_angstrom": 2.625}}, "Se": {"Ge": {"number": 0.457, "median_distance_angstrom": 2.395}, "Si": {"number": 0.926, "median_distance_angstrom": 2.289}, "Te": {"number": 0.605, "median_distance_angstrom": 2.613}}, "Si": {"Se": {"number": 3.571, "median_distance_angstrom": 2.289}, "Te": {"number": 0.429, "median_distance_angstrom": 2.539}}, "Te": {"Ge": {"number": 0.126, "median_distance_angstrom": 2.625}, "Se": {"number": 0.268, "median_distance_angstrom": 2.613}, "Si": {"number": 0.049, "median_distance_angstrom": 2.539}, "Te": {"number": 1.77, "median_distance_angstrom": 2.818}}}, "spectrum": {"note": "Near and below the gap it includes the defect states that so fast a quench leaves.", "photon_energy_ev": [0.2, 0.7, 1.2, 1.7, 2.2, 2.7, 3.2, 3.7], "epsilon_2": [0.0, 6.855, 5.135, 9.663, 12.482, 13.673, 12.803, 9.696]}, "notes_on_the_results": {"remarks": ["Cell 1 gave no response to a field. The electrons didn't reach self-consistency.", "Cell 2 gave no response to a field. Its gap in r²SCAN is under 0.25 eV, which is too narrow for a finite field.", "Cell 3 gave no response to a field. Its ε∞ was very uneven or far too large, as a level in the gap can make it, and is left out.", "Cell 4 gave no response to a field. Its Born charges missed their sum rule by over 0.1 e an atom, as a stalled run's can, and it is left out.", "HSE06's highest filled and lowest empty levels at Γ, which may be a defect's, lie 0.50, 0.18, 0.83, 0.65 eV apart in the cells. It puts the six levels on each side of the gap 0.33 eV further apart, on average, than r²SCAN does.", "The cells' own indices are 3.929, 3.840, 4.096, 3.993, and those cells' mean density is 5.007 g/cm³.", "These cells' mean spectrum absorbs at the index's wavelength (α is about 50,000 cm⁻¹), so that figure is the real part."]}, "run_times": ["melt and quench on a learned NEP in LAMMPS, and an anneal on PET-MAD-S 1.6, 6 runs (100 atoms): 775 to 831 s each on 4 vCPUs (AMD EPYC).", "r²SCAN+rVV10 relaxation in VASP, 6 runs (100 atoms): 491 to 3,501 s each on 16 vCPUs (AMD EPYC, Intel Xeon).", "r²SCAN response to a field in VASP, with no result, 2 runs: 113 to 9,838 s each on 16 vCPUs (AMD EPYC).", "r²SCAN+rVV10 elastic constants in VASP, 6 runs (100 atoms): 1,067 to 1,916 s each on 16 vCPUs (AMD EPYC, Intel Xeon).", "HSE06 levels in VASP, 4 runs (100 atoms): 156 to 204 s each on 16 vCPUs (AMD EPYC, Intel Xeon).", "r²SCAN optical spectrum in VASP, 4 runs (100 atoms): 441 to 753 s each on 16 vCPUs (AMD EPYC).", "r²SCAN response to a field in VASP, 2 runs (100 atoms): 2,031 to 6,487 s each on 16 vCPUs (AMD EPYC).", "a step, with no result: 345 s on 16 vCPUs (AMD EPYC)."]}